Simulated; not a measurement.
{"material": "amorphous SiO₂/largely crystalline HfO₂ with an oxide layer of Ac", "family": "dipole layers between amorphous silica and largely crystalline hafnia", "design": {"dopant": "Ac", "codopant": null, "share": 50}, "added_cations_1e14_per_cm2": {"Ac": 7.26}, "method": "Learned potentials made this structure. NEP89 quenched the two films, and PET-MAD relaxed them, and then, with every mass set to 25 u, melted the middle of the stack at 5000 K, held it at 3200 K for 4.5 ps, cooled it to 1400 K in 9 ps and then to 100 K, and relaxed it. r²SCAN at 500 eV (PAW, Γ point, dipole correction) then relaxed it for up to 12 steps, towards 0.12 eV/Å. Atoms tagged 0 stayed where the potentials put them, and those tagged 2 moved as one body. The undoped stacks' and crystalline oxides' values were calculated beforehand in the DFT code, with the same PAW files. A threshold shift is the vacuum step of a blank, which is the same stack with a layer of HfO₂, less this stack's.", "check_against_measurements": "This method missed its check: for six elements, differences between mean shifts were 0.32 V off, where 0.25 was allowed and predicting no change gives 0.44. That supports a large change's direction, and not its size. The other quantities are unchecked. No measured shift was compared for Ac.", "limits": "There is no silicon channel, gate metal or fixed charge, and the layer was put at the interface by hand. The potentials have no explicit long-range electrostatics. PET-MAD's energies favour large dipoles more than r²SCAN's do, so it probably exaggerates differences between layers. The slab's free faces can set its gap. The melt's height is fixed by an assumed volume for each oxide, which the added thickness mostly repeats.", "note": "This is one small glass. Its step scatters from glass to glass by 0.6 to 1.2 V, depending on the layer, so only the mean of many is a prediction. A state's shares are as the DFT code divides it among the atoms, and another division would give other shares.", "zero_of_the_shifts": "The blank only adds HfO₂ to HfO₂, which should shift nothing, yet its vacuum step lies 0.26 ± 0.05 V from that of the stack with no layer, for an unknown cause. So the zero of these shifts is unsure by about that much, and those from the blank were mostly more negative than the measured ones.", "threshold_shift_of_all_cells_V": {"mean": -0.705, "standard_error": 0.076, "cells": 128, "mean_from_the_stack_with_no_layer": -0.44}, "r2SCAN": {"vacuum_step_hafnia_less_silica_eV": -0.698, "slab_gap_eV": 4.348, "highest_filled_state_shares": {"O": 0.93, "Si": 0.01, "Hf": 0.02, "Ac": 0.03}, "lowest_empty_state_shares": {"O": 0.64, "Si": 0.09, "Hf": 0.13, "Ac": 0.14}, "threshold_shift_V": -0.691, "largest_force_left_eV_per_angstrom": 0.115, "dopants": {"Ac": {"effective_coordination_number": 5.82, "oxygen_bond_angstrom": 2.519, "share_of_its_oxygens_on_Si": 0.49, "share_of_its_oxygens_on_Hf": 0.6}}, "Si_O_Si_bridges": 41, "oxygens_on_one_Si": 14, "O_O_bonds": 0}, "structure_from_the_learned_potentials": {"cell_angstrom": [10.5, 10.5, 30.0], "elements": "O O O Si O O Si Si O O O O O O Si O O Si Si O O O Si O O Si Si Si Si O O O Si Si O O O O O O O O O Si O Si O O O O O O Si Si Si O Si O Si O Si O O Si O Si Si O O O O O O O Hf O O O Hf O O O Hf O O O O Hf Hf Hf O Hf Hf Hf O Hf Hf O Hf O Hf Hf O O O Hf Hf O O O O O Hf O O O Hf O O O Hf Hf O Hf O Hf Hf O O O O O O O O O Hf O O O O O O O O O Ac Ac Ac O O O Ac O Ac Ac O Ac O O O O Ac O", "tags": "00101011101100111000011000001111010101111000110011001100011111110000110021212221121112122211212111211121221221111212221222212111111222112222121211111111111111111111", "positions_angstrom": [[1.993, 1.491, 9.047], [4.124, 2.274, 7.65], [5.16, 0.037, 14.599], [9.264, 4.665, 6.126], [8.811, 9.274, 10.595], [5.684, 2.677, 5.619], [4.49, 9.865, 9.757], [3.913, 3.721, 11.518], [8.051, 1.169, 10.277], [8.797, 4.752, 7.68], [4.138, 0.731, 10.464], [1.047, 5.727, 9.855], [2.145, 7.383, 8.11], [10.11, 0.345, 8.802], [6.414, 5.357, 10.775], [3.364, 8.725, 10.315], [3.528, 3.412, 9.964], [0.971, 0.713, 8.04], [4.201, 2.12, 6.044], [4.209, 0.537, 5.682], [8.827, 8.846, 6.136], [4.035, 2.539, 12.592], [8.652, 10.399, 9.425], [0.707, 1.694, 6.757], [6.186, 9.282, 6.115], [2.077, 8.446, 6.878], [9.853, 7.606, 6.445], [4.667, 9.713, 6.503], [4.702, 3.979, 15.789], [1.296, 7.162, 17.019], [7.878, 5.489, 11.433], [6.65, 4.705, 9.309], [0.854, 7.152, 9.075], [8.87, 4.669, 12.426], [7.365, 2.613, 7.75], [5.396, 4.377, 11.596], [4.688, 10.034, 8.092], [5.817, 9.296, 10.583], [2.503, 4.477, 11.944], [0.843, 8.288, 10.238], [6.076, 3.453, 15.086], [10.065, 7.369, 8.072], [2.804, 2.816, 5.471], [7.881, 3.848, 8.667], [3.722, 2.67, 16.032], [9.088, 2.273, 10.884], [1.689, 9.894, 7.482], [1.978, 3.761, 7.748], [1.983, 6.881, 12.04], [5.647, 6.768, 10.891], [3.549, 8.567, 6.202], [7.71, 10.076, 8.139], [5.86, 8.147, 11.725], [1.328, 5.489, 11.433], [2.926, 2.761, 8.617], [8.186, 3.61, 5.453], [1.425, 3.113, 6.363], [7.32, 8.116, 12.425], [2.089, 8.378, 11.293], [10.495, 1.732, 11.306], [8.572, 9.167, 12.226], [8.457, 3.061, 12.212], [8.129, 0.094, 12.901], [5.011, 8.925, 14.616], [9.304, 6.249, 5.709], [7.235, 2.443, 6.127], [7.643, 9.903, 6.528], [7.726, 0.898, 5.837], [9.001, 3.442, 9.766], [10.453, 4.983, 12.112], [0.268, 4.088, 5.792], [0.856, 7.983, 5.894], [8.304, 4.922, 24.495], [9.106, 4.881, 20.64], [1.76, 3.169, 24.119], [0.886, 10.311, 16.816], [8.302, 1.423, 24.49], [0.288, 10.171, 22.733], [9.675, 8.42, 23.02], [9.653, 10.201, 18.786], [9.376, 8.57, 16.231], [0.286, 3.172, 22.732], [8.497, 10.122, 20.446], [1.73, 5.254, 20.014], [6.721, 6.227, 19.26], [3.011, 10.177, 22.536], [1.417, 1.68, 14.204], [1.76, 10.17, 24.121], [1.761, 6.669, 24.114], [7.011, 6.67, 24.122], [9.522, 7.025, 18.684], [5.44, 1.702, 19.33], [4.426, 8.422, 23.017], [3.093, 10.068, 20.372], [3.055, 8.422, 24.487], [0.303, 1.388, 18.46], [8.359, 6.842, 20.309], [4.017, 6.636, 18.763], [7.007, 3.17, 24.119], [0.825, 4.917, 15.381], [8.353, 2.98, 20.354], [1.877, 3.272, 15.259], [0.612, 1.421, 24.547], [6.101, 1.787, 17.469], [3.055, 4.92, 24.485], [9.674, 1.42, 23.02], [2.608, 3.442, 20.442], [5.863, 8.424, 24.547], [5.536, 3.169, 22.729], [7.079, 1.112, 20.286], [9.574, 1.415, 20.888], [7.251, 8.671, 19.857], [7.564, 2.97, 16.686], [3.013, 6.672, 22.531], [4.156, 4.974, 20.892], [5.539, 6.672, 22.733], [4.422, 1.42, 23.019], [0.614, 4.923, 24.545], [3.925, 3.201, 18.955], [8.262, 10.171, 22.536], [7.01, 10.17, 24.119], [9.672, 4.921, 23.02], [8.305, 8.42, 24.493], [5.182, 4.942, 19.089], [0.614, 8.418, 24.546], [2.84, 6.871, 20.374], [0.113, 8.562, 17.783], [1.841, 8.504, 19.742], [0.886, 2.928, 19.616], [2.062, 0.653, 19.032], [6.506, 3.504, 19.706], [8.261, 6.67, 22.537], [0.289, 6.67, 22.725], [5.862, 4.92, 24.544], [8.957, 2.63, 18.372], [5.297, 4.762, 17.071], [4.426, 4.92, 23.015], [5.86, 1.42, 24.546], [3.008, 3.166, 22.532], [3.053, 1.422, 24.495], [4.008, 1.436, 20.893], [8.258, 3.174, 22.535], [4.233, 8.426, 20.881], [5.541, 10.172, 22.726], [4.531, 10.306, 18.8], [1.962, 9.383, 12.519], [3.225, 0.406, 16.682], [5.704, 8.232, 18.225], [0.112, 4.915, 17.978], [6.121, 8.156, 15.536], [4.878, 8.303, 13.06], [9.523, 8.411, 20.983], [2.178, 1.109, 11.824], [3.605, 8.691, 15.446], [2.119, 6.849, 14.839], [6.388, 1.718, 13.374], [3.564, 4.855, 14.983], [9.936, 0.098, 14.724], [8.548, 5.031, 13.907], [8.396, 4.812, 16.772], [1.045, 2.549, 16.907], [8.293, 1.772, 15.353], [8.119, 6.743, 15.314], [9.714, 8.619, 13.224]]}, "structure_after_r2SCAN": {"cell_angstrom": [10.5, 10.5, 30.0], "elements": "O O O Si O O Si Si O O O O O O Si O O Si Si O O O Si O O Si Si Si Si O O O Si Si O O O O O O O O O Si O Si O O O O O O Si Si Si O Si O Si O Si O O Si O Si Si O O O O O O O Hf O O O Hf O O O Hf O O O O Hf Hf Hf O Hf Hf Hf O Hf Hf O Hf O Hf Hf O O O Hf Hf O O O O O Hf O O O Hf O O O Hf Hf O Hf O Hf Hf O O O O O O O O O Hf O O O O O O O O O Ac Ac Ac O O O Ac O Ac Ac O Ac O O O O Ac O", "tags": "00101011101100111000011000001111010101111000110011001100011111110000110021212221121112122211212111211121221221111212221222212111111222112222121211111111111111111111", "positions_angstrom": [[1.993, 1.491, 9.047], [4.124, 2.274, 7.65], [4.94, 0.298, 14.196], [9.264, 4.665, 6.126], [8.804, 9.277, 10.548], [5.684, 2.677, 5.619], [4.521, 9.981, 9.741], [3.864, 3.805, 11.474], [8.06, 1.207, 10.244], [8.797, 4.752, 7.68], [4.278, 0.894, 10.388], [0.999, 5.712, 9.803], [2.145, 7.383, 8.11], [10.11, 0.345, 8.802], [6.381, 5.406, 10.694], [3.298, 8.952, 10.308], [3.513, 3.488, 9.916], [0.971, 0.713, 8.04], [4.201, 2.12, 6.044], [4.209, 0.537, 5.682], [8.827, 8.846, 6.136], [3.996, 2.636, 12.538], [8.648, 10.423, 9.417], [0.707, 1.694, 6.757], [6.186, 9.282, 6.115], [2.077, 8.446, 6.878], [9.853, 7.606, 6.445], [4.667, 9.713, 6.503], [4.533, 4.464, 15.405], [1.129, 7.55, 16.819], [7.864, 5.528, 11.295], [6.616, 4.685, 9.254], [0.854, 7.152, 9.075], [8.811, 4.752, 12.371], [7.365, 2.613, 7.75], [5.353, 4.456, 11.535], [4.688, 10.034, 8.092], [5.828, 9.328, 10.496], [2.384, 4.431, 11.88], [0.831, 8.304, 10.212], [5.891, 3.848, 14.752], [10.065, 7.369, 8.072], [2.804, 2.816, 5.471], [7.881, 3.848, 8.667], [3.513, 3.214, 15.764], [9.126, 2.292, 10.849], [1.689, 9.894, 7.482], [1.978, 3.761, 7.748], [2.058, 6.876, 11.892], [5.615, 6.82, 10.776], [3.549, 8.567, 6.202], [7.71, 10.076, 8.139], [5.839, 8.184, 11.638], [1.283, 5.511, 11.384], [2.926, 2.761, 8.617], [8.186, 3.61, 5.453], [1.425, 3.113, 6.363], [7.295, 8.114, 12.346], [2.078, 8.415, 11.26], [10.511, 1.708, 11.289], [8.538, 9.198, 12.173], [8.495, 3.128, 12.13], [8.048, 0.118, 12.79], [4.96, 9.194, 14.398], [9.304, 6.249, 5.709], [7.235, 2.443, 6.127], [7.643, 9.903, 6.528], [7.726, 0.898, 5.837], [9.046, 3.439, 9.708], [10.393, 5.096, 12.075], [0.268, 4.088, 5.792], [0.856, 7.983, 5.894], [8.078, 5.442, 24.097], [8.899, 5.395, 20.286], [1.534, 3.689, 23.721], [0.845, 10.714, 16.568], [8.076, 1.943, 24.093], [0.063, 10.69, 22.336], [9.449, 8.939, 22.622], [9.491, 10.717, 18.419], [9.345, 9.057, 15.974], [0.061, 3.691, 22.334], [8.297, 10.637, 20.035], [1.548, 5.75, 19.672], [6.49, 6.738, 18.938], [2.786, 10.697, 22.138], [1.457, 1.942, 14.018], [1.535, 10.69, 23.723], [1.535, 7.189, 23.717], [6.786, 7.19, 23.725], [9.334, 7.502, 18.346], [5.27, 2.216, 18.95], [4.201, 8.942, 22.619], [2.936, 10.592, 19.97], [2.829, 8.942, 24.089], [0.144, 1.89, 18.075], [8.147, 7.36, 19.91], [3.809, 7.106, 18.366], [6.782, 3.689, 23.722], [0.669, 5.369, 15.049], [8.174, 3.491, 19.943], [1.734, 3.728, 14.87], [0.386, 1.941, 24.149], [5.932, 2.264, 17.101], [2.829, 5.439, 24.088], [9.449, 1.94, 22.622], [2.421, 3.931, 20.039], [5.638, 8.944, 24.15], [5.311, 3.689, 22.331], [6.896, 1.646, 19.931], [9.386, 1.93, 20.519], [7.084, 9.196, 19.418], [7.391, 3.461, 16.313], [2.788, 7.192, 22.133], [3.964, 5.48, 20.506], [5.314, 7.192, 22.335], [4.196, 1.939, 22.622], [0.388, 5.443, 24.147], [3.748, 3.701, 18.574], [8.037, 10.69, 22.138], [6.784, 10.69, 23.722], [9.447, 5.44, 22.622], [8.079, 8.94, 24.095], [4.993, 5.439, 18.686], [0.388, 8.937, 24.148], [2.654, 7.373, 19.957], [0.03, 9.013, 17.577], [1.65, 9.026, 19.319], [0.68, 3.462, 19.222], [1.887, 1.237, 18.756], [6.335, 4.015, 19.292], [8.036, 7.19, 22.139], [0.063, 7.19, 22.328], [5.637, 5.44, 24.146], [8.777, 3.082, 18.003], [5.115, 5.283, 16.673], [4.2, 5.44, 22.617], [5.635, 1.94, 24.148], [2.782, 3.686, 22.134], [2.828, 1.942, 24.097], [3.848, 1.952, 20.527], [8.033, 3.694, 22.138], [4.016, 8.917, 20.506], [5.315, 10.691, 22.329], [4.354, 10.821, 18.441], [1.913, 9.329, 12.556], [3.115, 0.9, 16.278], [5.507, 8.7, 17.768], [-0.066, 5.375, 17.632], [6.202, 8.595, 15.248], [4.814, 8.408, 12.911], [9.324, 8.94, 20.602], [2.255, 1.106, 11.794], [3.66, 8.958, 15.38], [1.935, 7.372, 14.601], [6.362, 1.954, 13.172], [3.423, 5.3, 14.535], [9.838, 0.49, 14.558], [8.375, 5.101, 13.815], [8.193, 5.286, 16.535], [0.829, 2.996, 16.49], [8.14, 2.158, 15.068], [8.205, 7.174, 14.941], [9.674, 8.622, 13.155]]}, "run_times": ["melt and quench of 2 cells with the learned potential PET-MAD, 64 runs (164 atoms): 2,915 to 5,634 s each on 4 vCPUs (AMD EPYC, Intel Xeon).", "r²SCAN relaxation, 128 runs (164 atoms): 361 to 2,056 s each on 16 vCPUs (AMD EPYC, Intel Xeon).", "HSE06 single point, 4 runs (164 atoms): 862 to 1,192 s each on 16 vCPUs (AMD EPYC)."]}